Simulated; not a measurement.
{"formula": "AgNb14O36", "space_group": "Immm", "property": "orbital make-up of the electronic states", "method": {"name": "r²SCAN, with Löwdin's projections of the states", "program": "our DFT code", "known_error": "In our tests on 61 crystals, our DFT code and VASP agreed within 0.05 eV on a centre and 1 point on a share nine times in ten, but another choice of orbitals often changes a share by 10 to 60% of itself, and typically moves a centre by 0.1 eV, or by 0.3 for an early metal's d and 0.7 for a metal's p."}, "notes": ["Our DFT code projects the states on free atoms' orbitals, made orthogonal by Löwdin's method, and our own script averages over energy, so counts and shares are approximate.", "A shell's centre is the mean energy of the middle 80% of its filled states, over all its element's atoms, and its marks are the means around their 10% and 90% points. Its count includes its share of the bonds, so a formally empty shell has one too.", "What a shell has below the lowest energy that is counted, as in the 2s bands of N, O and F, is left out, so its count can be short.", "Energies are from the Fermi level, and states are counted down to −12 eV. A shell may have gaps between its marks, so its centre is a mean and needn't be a level. Weight in a distant band can pull a mark far out, and the centre too.", "Densities of states are of both spins, and are converged to about 5%, except beside narrow peaks and in dips. Those at the Fermi level are averaged over about 0.1 eV, so beside a steep edge they take in its tail.", "The rest of the states lies in shells that aren't named, such as most elements' outer s, or in no orbital, as between the atoms. Most metals' empty p shells aren't projected on, so their neighbours' counts and shares take in part of that weight.", "The remaining notes are on the crystal's structure and ground state.", "Without a U, r²SCAN can turn an insulating oxide or halide with moments into a metal.", "r²SCAN can give a metal moments that are too large, or that the real one lacks, and can choose the wrong order."], "caution": "The crystal's structure or ground state is in some doubt; see the notes after the results.", "structure": {"cell": {"a": 3.796, "b": 14.542, "c": 26.085}, "sites": [["Ag", "2a", 0, 0, 0], ["Nb", "4h", 0, 0.1828, 0.5], ["Nb", "4i", 0, 0, 0.1894], ["Nb", "4i", 0, 0, 0.3965], ["Nb", "8l", 0, 0.1913, 0.2933], ["Nb", "8l", 0, 0.3766, 0.3969], ["O", "4g", 0, 0.2967, 0], ["O", "4j", 0.5, 0, 0.0561], ["O", "4j", 0.5, 0, 0.164], ["O", "4j", 0.5, 0, 0.387], ["O", "8l", 0, 0.0933, 0.1167], ["O", "8l", 0, 0.0963, 0.232], ["O", "8l", 0, 0.0983, 0.4454], ["O", "8l", 0, 0.0993, 0.3382], ["O", "8l", 0, 0.2912, 0.2253], ["O", "8l", 0, 0.2928, 0.3405], ["O", "8l", 0, 0.299, 0.4487]], "relaxed_in": "r²SCAN", "starting_structure": "a calculated one from the Materials Project"}, "values": {"filled_shells": {"Ag 4d": {"electrons_per_atom": 9.6, "centre_eV": -2.6, "lower_mark_eV": -3.9, "upper_mark_eV": -1.5}, "Nb 4d": {"electrons_per_atom": 2.5, "centre_eV": -3.76, "lower_mark_eV": -5.3, "upper_mark_eV": -1.9}, "O 2p": {"electrons_per_atom": 4.8, "centre_eV": -2.51, "lower_mark_eV": -4.9, "upper_mark_eV": -0.7}}, "states_at_the_fermi_level_per_eV_per_atom": 0.07, "mean_states_per_eV_per_atom_in_ranges_from_the_fermi_level": {"−1.5 to 0 eV": 0.73, "−0.3 to 0 eV": 0.32, "0 to 0.3 eV": 0.018, "0 to 1.5 eV": 0.013}, "shares_at_the_fermi_level_percent": {"O 2p": 92, "Ag 4d": 4, "Nb 4d": 3, "the rest": 1}, "states_at_the_fermi_level_per_eV_per_atom_of_its_element": {"Ag 4d": 0.12, "Nb 4d": 0.007, "O 2p": 0.091}}, "ground_state": {"method": "r²SCAN", "program": "our DFT code", "energy_above_hull_meV_per_atom": 19, "magnetic_order": "ferromagnetic", "kind_of_order_is_decided_in_this_method": false}, "notes_on_the_results": {"notes": ["Within 1.5 eV of the Fermi level the density of states, per eV and atom and averaged over about 0.1 eV, is highest (1.08) at −1.05 eV. Within 1.5 eV of the Fermi level it is lowest (0.000) at +1.45 eV.", "The remaining notes are on the crystal's structure and ground state.", "The magnetic order is undecided, since the lowest states are too close to rank with confidence.", "The gap depends on the order: in r²SCAN and on the same k-points, another state, with opposed spins and no net moment, has a gap of 0.38 eV.", "The ground state's Fermi level lies about 0.6 eV below a gap of about 1.7 eV, with 1 hole between them for every 51 atoms."]}, "run_times": {"this_property": ["Our DFT code, r²SCAN single point with density of states (51 atoms, 10×10×10 k-mesh, 18×18×18 k-mesh for the density of states, spin-polarised): 36 min on 32 vCPUs (AMD EPYC)."]}}